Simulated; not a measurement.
{"formula": "NaLiSnO3", "space_group": "C2/m", "property": "effective masses", "method": {"name": "r²SCAN without spin–orbit coupling or phonons, as the bare bands' conductivity masses, averaged over each edge's carriers at 300 K", "program": "The DFT code and BoltzTraP2 26.3.1", "known_error": "We have no test on bands as narrow as its holes', whose masses depend strongly on the functional, and whose real carriers often hop as small polarons, while in our tests the electrons' masses of 12 semiconductors were 8% off HSE06's."}, "notes": ["A carrier's mass is the harmonic mean over directions.", "The distance to the next band is the least at one k-point, among the states within 0.1 eV of the edge.", "Coordinates of k are in the reciprocal axes of the conventional cell.", "The remaining notes are on the crystal's structure and ground state.", "The gap in r²SCAN is typically 20 to 30% too narrow, by our tests."], "caution": "Some of these results are doubtful; see the notes after them.", "structure": {"cell": {"a": 5.429, "b": 9.311, "c": 5.5, "beta": 107.66}, "sites": [["Na", "4g", 0, 0.3438, 0], ["Li", "2a", 0, 0, 0], ["Li", "2d", 0, 0.5, 0.5], ["Sn", "4h", 0, 0.1671, 0.5], ["O", "4i", 0.1994, 0, 0.7295], ["O", "8j", 0.2425, 0.3269, 0.7118]], "relaxed_in": "r²SCAN", "starting_structure": "a calculated one from the Open Quantum Materials Database"}, "values": {"electron_mass_mₑ": 0.4, "electron_masses_by_direction_mₑ": {"at 3° from the normal to the ab plane": 0.45, "across that direction": 0.37}, "electron_density_of_states_mass_mₑ": 0.39, "effective_density_of_conduction_states_at_300_K_per_cm3": 6.2e+18, "conduction_bottom_at": "Γ", "distance_to_the_next_conduction_band_eV": 3.55, "hole_mass_mₑ": 5.9, "hole_masses_by_direction_mₑ": {"along b": 4.9, "at 12° from a": 5.1, "at 12° from the normal to the ab plane": 9.3}, "hole_density_of_states_mass_mₑ": 18, "effective_density_of_valence_states_at_300_K_per_cm3": 1.8e+21, "valence_top_at": "near k = (0.54, 0.44, −0.12)", "distance_to_the_next_valence_band_eV": 0.0}, "ground_state": {"method": "r²SCAN", "program": "dft", "energy_above_hull_meV_per_atom": 8, "magnetic_order": "none"}, "notes_on_the_results": {"notes": ["HSE06 puts the valence top near k = (0.2, 0, 0.4), so the holes' masses may differ from these."]}, "run_times": {"this_property": ["r²SCAN single point with band energies, 5 runs (12 atoms, 84 k-points): from 7 s (bands at 260 k-points) to 16 s (bands at 320 k-points) on 16 vCPUs, summing to 56 s.", "r²SCAN single point with band energies (12 atoms, 84 k-points, bands at 1 k-point): 15 s on 4 vCPUs (Intel Xeon).", "BoltzTraP2, band interpolation and Boltzmann transport (12 atoms, 8 bands, 654 irreducible k-points): 12 s on 4 vCPUs (AMD EPYC).", "Together these used 17 vCPU-minutes."]}}